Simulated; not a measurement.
{"formula": "CsAuCl4", "space_group": "C2/c", "property": "relaxed structure and formation energy", "method": {"name": "r²SCAN+rVV10", "program": "dft", "known_error": "On compounds with a large volume per atom in our tests, it missed measured formation enthalpies by 0.06 eV per atom and volumes by 1.7% on average. Its competing phases and elements may have used one too. Put on one zero, their energies agreed within 0.13 meV per atom in nine of ten, but about one magnetic run in fifty ended in another state."}, "notes": ["The values with spin–orbit coupling rest on a further run, with no atom moved. All the others leave it out.", "The hull is built from a list of measured and predicted phases of these elements, in the same method. Most of those were relaxed by a learned potential and then loosely by DFT, which in a few left the potential's cell as it was.", "In our tests the cohesive energies of 22 transition metals missed by 0.4 eV per atom on average, and a compound carries its elements' errors in proportion.", "A label such as Cl1 counts that element's sites, in the structure's order.", "The formation energy is relative to bcc Cs, fcc Au and Cl₂ molecules.", "In our tests on compounds of Rh, Ir, Pd, Pt or Au with oxygen or a halogen, the gap in r²SCAN+rVV10 was typically 30 to 50% narrower than HSE06's, which may itself be too wide."], "caution": "Some of these results are doubtful; see the notes after them.", "structure": {"cell": {"a": 13.476, "b": 6.176, "c": 9.123, "beta": 107.97}, "sites": [["Cs", "4e", 0, 0.158, 0.25], ["Au", "4c", 0.25, 0.25, 0], ["Cl", "8f", 0.0782, 0.3471, 0.9414], ["Cl", "8f", 0.2172, 0.0507, 0.6283]], "relaxed_in": "r²SCAN+rVV10", "before_relaxation": {"source": "a calculated one from the Materials Project", "space_group": "C2/c", "cell": {"a": 13.053, "b": 6.255, "c": 9.893, "beta": 104.84}, "sites": [["Cs", "4e", 0, 0.2038, 0.25], ["Au", "4c", 0.25, 0.25, 0], ["Cl", "8f", 0.0697, 0.2957, 0.9304], ["Cl", "8f", 0.2266, 0.0365, 0.6359]]}}, "values": {"formation_energy_eV_per_atom": -1.209, "energy_above_hull_meV_per_atom": 0, "cohesive_energy_eV_per_atom": 2.85, "band_gap_eV": 2.0, "gap_is_direct": false, "least_direct_gap_eV": 2.06, "density_g_per_cm3": 4.34, "volume_Å3_per_atom": 30.09, "magnetic_order": "none", "formation_energy_with_spin_orbit_eV_per_atom": -1.219, "band_gap_with_spin_orbit_eV": 1.97, "least_direct_gap_with_spin_orbit_eV": 2.01, "dimensions_of_bonding": 3, "is_polar": false, "nearest_neighbours_Å": {"Au–Cl": 2.29, "Cs–Cl": 3.5}, "neighbours": {"Cs": "12 Cl at 3.50 to 4.05 Å [distorted CsCl₁₂ anticuboctahedron]", "Au": "4 Cl (2 at 2.29 and 2 at 2.31 Å) [AuCl₄ square]", "Cl1": "1 Au at 2.29 Å and 3 Cs (1 at 3.50, 1 at 3.52 and 1 at 3.57 Å)", "Cl2": "1 Au at 2.31 Å and 3 Cs (1 at 3.67, 1 at 3.83 and 1 at 4.05 Å)"}, "lowest_mixture_of_other_formulas": [{"formula": "Cs2AuCl7", "space_group": "I4/mmm", "share_of_atoms": 0.417, "formation_energy_eV_per_atom": -1.271, "structure_is_by_analogy": true}, {"formula": "CsAuCl3", "space_group": "I4/mmm", "share_of_atoms": 0.417, "formation_energy_eV_per_atom": -1.32, "structure_is_from": "the Materials Project"}, {"formula": "AuCl3", "space_group": "P2_1/c", "share_of_atoms": 0.167, "formation_energy_eV_per_atom": -0.454, "structure_is_from": "the Materials Project"}], "energy_above_that_mixture_meV_per_atom": -54}, "measured": ["Measured: density 4.118 g/cm³ (monoclinic)."], "notes_on_the_results": {"notes": ["DFT reaches this structure both by itself and after a learned potential has taken the relaxation's first steps. No distortion of lower symmetry was looked for, except any that an order of spins or orbitals brings, so the crystal may be unstable against one.", "Learned potentials relaxed some other structures of this formula and put them higher, and DFT didn't calculate them, so one may still be lower.", "No moments survive from a start with parallel spins.", "The band gap is indirect, from the zone-boundary point k = (1, 0, 0) to the zone-boundary point k = (0.5, 0.5, 0). The least direct gap lies at the zone-boundary point k = (0.5, 0.5, −0.5). Here k is in the reciprocal axes of the conventional cell."]}, "run_times": {"relaxation_and_ground_state": ["r²SCAN+rVV10 single point, 3 runs (12 atoms): from 9 s (24 k-points) to 17 s (30 k-points, spin-polarised) on 4 vCPUs (AMD EPYC), summing to 42 s.", "r²SCAN+rVV10 single point (12 atoms, 120 k-points): 9 s on 16 vCPUs (AMD EPYC).", "r²SCAN+rVV10 relaxation, 5 runs (12 atoms): from 7 s (30 k-points, 2 steps) to 15 s (30 k-points, 12 steps) on 16 vCPUs (AMD EPYC), summing to 57 s.", "r²SCAN+rVV10 single point with band energies, 2 runs (12 atoms, 30 k-points): 7 s (bands at 34 k-points) and 13 s (bands at 74 k-points) on 16 vCPUs (AMD EPYC).", "r²SCAN+rVV10+SOC single point with band energies (12 atoms, 24 k-points, bands at 11 k-points): 17 s on 16 vCPUs (AMD EPYC).", "Together these used 30 vCPU-minutes."]}}